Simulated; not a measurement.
{"property": "formation energy and charge levels of a defect in a 2D semiconductor or insulator", "host": "monolayer WS₂ (2H) under 4% biaxial tension", "formula": "WS2", "defect": "an adatom of O", "symbol": "O_ad", "series": ["Adatoms on monolayer WS₂ under 4% biaxial tension, with what is put in changing", "O_ad in monolayer WS₂, with the biaxial strain changing"], "method": "Plane-wave PAW DFT in our DFT code, on a free-standing monolayer that repeats only in its plane, with no symmetry and no vibrations. r²SCAN+rVV10 made 81 rough relaxations in a cell of 48 sites at one k-point, from different sites, remade bonds, random moves and net spins, and from the lowest neutral shapes among 120 relaxations in the learned potential PET-MAD and in another. r²SCAN+rVV10 relaxed the lowest few at each charge in the main cell of 108 sites at Γ, and HSE06, which has no dispersion here, relaxed the lowest few of those, and each charge's shape at the next. r²SCAN+rVV10 also tried HSE06's lowest. rev-vdW-DF2 relaxed only r²SCAN+rVV10's lowest, or failing that HSE06's. Each of these three functionals has its own lattice, which is strained and held. Forces were brought under 0.025 eV/Å. The charges from −2 to +2 were tried. The screened hybrid is a single point on HSE06's structure. It is r²SCAN with a share of exact exchange that follows the sheet's calculated screening, from 6% at short range to 100% at long range. Spin–orbit coupling is only in the values that name it, which are single points with any moment along the normal. Each listed charge's lowest state in the main cell was tested by our DFT code's search for lower electronic states. A charged cell is corrected to a lone defect by our own form of the dielectric-slab correction (after Komsa and others, Phys. Rev. X 4, 031044), with r²SCAN+rVV10's static polarisabilities and the far atoms' potentials.", "lab_check_and_known_error": "This kind missed its lab check for levels, sites and ionisation energies, and passed it for the type of doping. The levels were measured by tunnelling in Mo and W dichalcogenides on substrates, while these sheets are free, and are themselves uncertain by 0.1 to 0.35 eV. With spin–orbit shifts added, HSE06's one-electron levels missed 21 measured depths by 0.30 eV on average (14% of the gap, against a mark of 10%), mostly by being shallower, and ordered 87% of clearly different pairs rightly. Its charge transition levels missed 12 by 0.29 eV (15%), the screened hybrid's by 0.27 (14%), and both ordered only 55% rightly. HSE06 had the measured type of doping in 24 of 26 cases, and the site, shape or spin in 10 of 14, some of them measured on thicker crystals, and two hosts' ionisation energies missed by 3% on average. Before doubtful measurements were set aside those were 25 of 29, 10 of 15 and, for three hosts, 6%. No formation energy was checked against a measurement. In r²SCAN+rVV10, and mostly in Mo and W dichalcogenides, a cell about twice as large moved formation energies and levels by 0.02 eV on average (under 1% of the mean energy or gap), though a shallow carrier's can move by 0.2. In that functional VASP repeated 49 formation energies to 0.02 eV on average (0.7% of their mean size), and 99 levels to under 0.01 eV (0.3% of the gap). In 59 cases from across this kind, a search with three times the starts found an HSE06 state that was over 0.1 eV lower (4% of a typical gap) at 10 of 195 charges, by up to 0.85 eV, though at none in a Mo or W dichalcogenide.", "definitions": "A defect counts as named while its guests stay near their sites and no other atom leaves its own by most of a bond. Other defects of the same atoms, such as swaps, weren't searched in full. Charge transition levels are thermodynamic, between the lowest shapes and spins found at each charge, and include the weakly screened energy of charging a sheet in vacuum. Of the band gaps, only the screened hybrid's and G₀W₀'s have that energy too, so a level just beyond another method's edge (a negative depth) can be inside a free sheet's gap. The screened hybrid's depths can be a few tenths of an eV too large, as its gap is mostly wider than G₀W₀'s and lacks spin–orbit coupling. A substrate or a dielectric would narrow the gap, and make donors and acceptors shallower. A carrier spreads over the cell if its mean weight on the outer half of the atoms is over 60% of that on all. A charge that is only such a carrier isn't counted, and a method that doesn't hold a charge has no value for its levels. A defect that is positive at mid-gap acts as a donor, and one that is negative as an acceptor, while a neutral one may still be a deep trap. There two charges are given where a level lies within 0.1 eV, and a neutral defect's spread carrier counts as given up. The screening length is 2π times the in-plane polarisability. One-electron levels are Kohn–Sham eigenvalues above that method's valence band, aligned by the far atoms with no charge correction. They're among the ten bands on either side of the last filled one, less those that spread over the cell. Without spin or spin–orbit coupling each holds two electrons. HSE06's solid reservoirs have r²SCAN+rVV10's cells, which are scaled to its own minimum unless they hold layers, chains or molecules. In a limit that is rich in one of the host's elements, the monolayer sets the other's, and no further compound is considered. A method in which the monolayer is unstable against its elements has no such limits. Heights count from the bent sheet, and nearest atoms are in Å from the defect's middle, with z along the normal. Moments are Hirshfeld's. A small v is a vacancy.", "notes": ["At the charge +2, r²SCAN+rVV10 didn't hold a further hole at the defect.", "At the charge +1, r²SCAN+rVV10 didn't hold a further hole at the defect.", "At the charge -1, r²SCAN+rVV10 didn't hold a further electron at the defect.", "At the charge -2, r²SCAN+rVV10 didn't hold a further electron at the defect."], "host_values": {"lattice_constants_Å": {"HSE06": [3.285], "r²SCAN+rVV10": [3.297], "rev-vdW-DF2": [3.3]}, "bonds_in_HSE06_Å": {"W–S": [2.43]}, "band_gap_eV": {"HSE06": 1.38, "screened hybrid": 1.91, "r²SCAN+rVV10": 1.02, "rev-vdW-DF2": 1.01, "r²SCAN+rVV10 with spin–orbit coupling": 0.99}, "valence_band_from_the_vacuum_eV": {"HSE06": -5.89, "screened hybrid": -6.17, "r²SCAN+rVV10": -5.69, "rev-vdW-DF2": -5.74, "r²SCAN+rVV10 with spin–orbit coupling": -5.67}, "static_screening_length_in_r²SCAN+rVV10_Å": 41.2, "formation_energy_eV_per_formula_unit": {"HSE06": -2.58, "r²SCAN+rVV10": -2.39, "rev-vdW-DF2": -2.34}}, "formation_energy_when_neutral_eV": {"from O₂ gas": {"HSE06": -0.3, "r²SCAN+rVV10": -0.52, "rev-vdW-DF2": -0.52}}, "energy_released_as_the_free_neutral_atom_joins_the_sheet_eV": {"HSE06": 3.01, "r²SCAN+rVV10": 3.36, "rev-vdW-DF2": 3.61}, "charge_with_the_Fermi_level_at_mid_gap": {"HSE06": "0", "screened hybrid": "0", "r²SCAN+rVV10": "0", "rev-vdW-DF2": "0"}, "charges_stable_within_the_gap": {"HSE06": [0], "screened hybrid": [0]}, "charge_transition_levels": [], "agreement_of_the_methods": "HSE06, r²SCAN+rVV10 and rev-vdW-DF2 agree on the sign of the formation energy from the elements, and span 0.22 eV, or 42% of the largest. HSE06, screened hybrid, r²SCAN+rVV10 and rev-vdW-DF2 agree on its charge at mid-gap.", "states": [{"charge": 0, "method": "HSE06", "net_spin_μB": 0, "structure": "One O lies 1.36 Å beyond the sheet's outer plane of atoms, in line with a site of S along the normal, with 1 S at 1.47 Å.", "Bader_charges_e": ["O -1.27"], "one_electron_levels_in_the_gap_eV": {"HSE06": [], "r²SCAN+rVV10 with spin–orbit coupling": []}, "nearest_atoms": ["O 0.00 0.00 2.86", "S 0.00 0.00 1.39", "W 1.68 0.97 -0.03", "W -1.69 0.97 -0.03", "W 0.00 -1.95 -0.03", "S 3.29 0.00 1.51", "S 1.64 -2.85 1.51", "S 1.65 2.85 1.51", "S -1.64 -2.85 1.51", "S -3.29 0.00 1.51", "S -1.65 2.85 1.51"]}], "lowest_neutral_shapes_of_the_search": [{"method": "r²SCAN+rVV10, roughly, in the small cell", "above_the_lowest_eV": 0.0, "net_spin_μB": 0, "structure": "One O lies 1.37 Å beyond the sheet's outer plane of atoms, in line with a site of S along the normal, with 1 S at 1.47 Å."}, {"method": "r²SCAN+rVV10, roughly, in the small cell", "above_the_lowest_eV": 0.82, "net_spin_μB": 0, "structure": "One O lies 0.32 Å beyond the sheet's outer plane of atoms, with 1 S at 1.58 Å and 1 W at 2.07 Å. Of the host's atoms, these have drawn apart: S–W from 2.44 to 3.12 Å."}], "run_times": ["r²SCAN+rVV10 single point in our DFT code (48 atoms): 14 s on 4 vCPUs (AMD EPYC).", "r²SCAN+rVV10 rough relaxations of the search, up to eight in turn, in our DFT code, 14 runs (49 atoms): 70 to 1,620 s each on 4 vCPUs (AMD EPYC, Intel Xeon).", "relaxations with a learned potential, and not DFT (49 atoms): 13 s on one shared H100.", "relaxations with the learned potential PET-MAD, and not DFT (49 atoms): 75 s on 16 vCPUs (Intel Xeon).", "r²SCAN+rVV10 single point in our DFT code, 3 runs (108 to 109 atoms): 51 to 78 s each on 16 vCPUs (AMD EPYC, Intel Xeon, Intel Xeon 6975P-C).", "r²SCAN+rVV10 relaxation in our DFT code, 10 runs (109 atoms): 81 to 310 s each on 16 vCPUs (AMD EPYC, Intel Xeon, Intel Xeon 6975P-C).", "HSE06 single point in our DFT code (108 atoms): 418 s on 16 vCPUs (AMD EPYC 9755).", "HSE06 relaxation in our DFT code (109 atoms): 226 s on 16 vCPUs (Intel Xeon 6975P-C).", "HSE06 search for a lower electronic state in our DFT code (109 atoms): 51 s on one H100.", "r²SCAN+rVV10 search for a lower electronic state in our DFT code (109 atoms): 310 s on 16 vCPUs (AMD EPYC).", "screened hybrid single point in our DFT code (108 atoms): 24 s on one H100.", "screened hybrid single point with a search for a lower electronic state in our DFT code (109 atoms): 54 s on one H100.", "rev-vdW-DF2 single point in our DFT code (108 atoms): 26 s on 16 vCPUs (AMD EPYC).", "rev-vdW-DF2 relaxation with a search for a lower electronic state in our DFT code (109 atoms): 100 s on 16 vCPUs (AMD EPYC).", "r²SCAN+rVV10 spin–orbit single point in our DFT code (108 atoms): 14 s on one H100.", "r²SCAN+rVV10 spin–orbit single point with a search for a lower electronic state in our DFT code (109 atoms): 30 s on one H100."]}